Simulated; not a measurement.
{"formula": "SrSn2Cl6·5H2O", "space_group": "C2/c", "property": "orbital make-up of the electronic states", "method": {"name": "r²SCAN+rVV10, with Löwdin's projections of the states", "program": "our DFT code", "known_error": "In our tests on 61 crystals, our DFT code and VASP agreed within 0.05 eV on a centre and 1 point on a share nine times in ten, but another choice of orbitals often changes a share by 10 to 60% of itself, and typically moves a centre by 0.1 eV, or by 0.3 for an early metal's d and 0.7 for a metal's p."}, "notes": ["Our DFT code projects the states on free atoms' orbitals, made orthogonal by Löwdin's method, and our own script averages over energy, so counts and shares are approximate.", "A shell's centre is the mean energy of the middle 80% of its filled states, over all its element's atoms, and its marks are the means around their 10% and 90% points. Its count includes its share of the bonds, so a formally empty shell has one too.", "What a shell has below the lowest energy that is counted, as in the 2s bands of N, O and F, is left out, so its count can be short.", "Energies are from the valence-band top, and states are counted down to −12 eV, or −17 for Sn 5s. A shell may have gaps between its marks, so its centre is a mean and needn't be a level. Weight in a distant band can pull a mark far out, and the centre too.", "The shares of the highest filled and the lowest empty state are means over any states that are degenerate with them. Those within 0.3 eV can differ, since a flatter band nearby can outweigh that state.", "The rest of the states lies in shells that aren't named, such as most elements' outer s, or in no orbital, as between the atoms. Most metals' empty p shells aren't projected on, so their neighbours' counts and shares take in part of that weight.", "The empty d shell of Sr is projected on for the shares, and not for the counts.", "The d shell of Sr is wide enough to take in part of the neighbours' states, so its weight in the filled states can be too high.", "These states are calculated without spin–orbit coupling, which would split Sn 5p.", "The remaining notes are on the crystal's structure and ground state.", "The gap in r²SCAN+rVV10 is typically 20 to 30% too narrow, by our tests."], "structure": {"cell": {"a": 14.737, "b": 11.898, "c": 8.95, "beta": 115.77}, "sites": [["Sr", "4e", 0, 0.0076, 0.25], ["Sn", "8f", 0.1331, 0.3954, 0.9806], ["O", "4e", 0, 0.218, 0.25], ["O", "8f", 0.0757, 0.0911, 0.5627], ["O", "8f", 0.1822, 0.0737, 0.3152], ["H", "8f", 0.0573, 0.2673, 0.2741], ["H", "8f", 0.0567, 0.1702, 0.5439], ["H", "8f", 0.1489, 0.0936, 0.6241], ["H", "8f", 0.1861, 0.117, 0.2259], ["H", "8f", 0.2226, 0.1152, 0.4157], ["Cl", "8f", 0.0576, 0.3668, 0.5935], ["Cl", "8f", 0.1416, 0.1739, 0.9634], ["Cl", "8f", 0.1909, 0.3592, 0.3004]], "relaxed_in": "r²SCAN+rVV10", "starting_structure": "a calculated one from the Materials Project"}, "values": {"filled_shells": {"Sn 5s": {"electrons_per_atom": 1.9, "centre_eV": -3.98, "lower_mark_eV": -7.3, "upper_mark_eV": -0.1}, "Sn 5p": {"electrons_per_atom": 1.1, "centre_eV": -2.65, "lower_mark_eV": -3.4, "upper_mark_eV": -0.5}, "O 2p": {"electrons_per_atom": 5.0, "centre_eV": -4.51, "lower_mark_eV": -8.0, "upper_mark_eV": -1.8}, "H 1s": {"electrons_per_atom": 0.4, "centre_eV": -7.38, "lower_mark_eV": -8.2, "upper_mark_eV": -4.3}, "Cl 3p": {"electrons_per_atom": 5.5, "centre_eV": -2.02, "lower_mark_eV": -3.8, "upper_mark_eV": -0.9}}, "shares_within_0.3_eV_of_the_valence_band_top_percent": {"Cl 3p": 56, "Sn 5s": 32, "Sn 5p": 8, "O 2p": 2, "the rest": 1}, "shares_within_0.3_eV_of_the_conduction_band_bottom_percent": {"Sn 5p": 70, "Cl 3p": 11, "H 1s": 3, "Sr 4d": 1, "O 2p": 1, "Sn 5s": 1, "the rest": 13}, "shares_of_the_highest_filled_state_percent": {"Cl 3p": 54, "Sn 5s": 33, "Sn 5p": 10, "O 2p": 3, "the rest": 1}, "shares_of_the_lowest_empty_state_percent": {"Sn 5p": 69, "Cl 3p": 10, "H 1s": 2, "Sn 5s": 2, "Sr 4d": 2, "O 2p": 1, "the rest": 15}}, "ground_state": {"method": "r²SCAN+rVV10", "program": "our DFT code", "energy_above_hull_meV_per_atom": 2, "magnetic_order": "none"}, "run_times": {"this_property": ["Our DFT code, r²SCAN+rVV10 single point with density of states, 2 runs (48 atoms, 3×3×3 k-mesh, 7×7×7 k-mesh for the density of states): 2.0 to 2.1 min each on 16 vCPUs (AMD EPYC).", "Of these, the runs added for the analysis of the shells (methods run: r²SCAN+rVV10) used 31 vCPU-minutes.", "Of these, the runs added for the analysis of the band edges (methods run: r²SCAN+rVV10) used 34 vCPU-minutes.", "A calculation may also rest on runs that weren't added for it."]}}